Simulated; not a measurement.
{"formula": "In2HfF11", "space_group": "Ibam", "property": "lattice thermal conductivity", "of": {"temperature_K": 300}, "method": {"name": "harmonic phonons by finite displacements in r²SCAN", "program": "Our DFT code for the forces and phonopy 4.13 for the interpolation, with our own scripts for the force constants and sums", "known_error": "In our tests of r²SCAN, 11 of 136 crystals with a measured structure had an imaginary mode, and in 7 crystals whose lowest mode was at 20i to 73i cm⁻¹, VASP's lay within 9 cm⁻¹ of it."}, "notes": ["Wavevectors q are in the reciprocal axes of the conventional cell.", "The values leave out spin–orbit coupling.", "The remaining notes are on the crystal's structure and ground state.", "Where the moments lie on non-metals, the gap in r²SCAN can be far narrower than a hybrid functional's.", "r²SCAN can choose the wrong magnetic order, or give one to a crystal that really has none."], "caution": "The crystal's structure or ground state is in some doubt; see the notes after the results.", "values": {"conductivity_W_per_m_K": null}, "structure": {"cell": {"a": 7.791, "b": 9.784, "c": 10.275}, "sites": [["In", "8j", 0.1661, 0.305, 0], ["Hf", "4a", 0, 0, 0.25], ["F", "4d", 0.5, 0, 0], ["F", "8j", 0.1067, 0.6897, 0], ["F", "16k", 0.0973, 0.1662, 0.1457], ["F", "16k", 0.2078, 0.0728, 0.3638]], "relaxed_in": "r²SCAN", "starting_structure": "a calculated one from the Alexandria database"}, "ground_state": {"method": "r²SCAN", "program": "our DFT code", "energy_above_hull_meV_per_atom": 83, "magnetic_order": "ferromagnetic", "kind_of_order_is_decided_in_this_method": false}, "notes_on_the_results": {"notes": ["No conductivity was calculated, since the Boltzmann equation needs every phonon to be real.", "There are imaginary modes at 4 of the 5 wavevectors that were calculated. The lowest calculated mode is 50i cm⁻¹ at the zone-boundary point q = (0, 0, 1). It has 98% of its kinetic energy on F. F moves furthest. So the crystal would distort at 0 K, unless zero-point motion prevents it. Heat can make such a structure stable, which harmonic phonons can't show.", "The remaining notes are on the crystal's structure and ground state.", "The magnetic order is undecided, since the lowest states are too close to rank with confidence."]}, "run_times": {"this_property": ["Our DFT code, r²SCAN single point, 108 runs (spin-polarised): from 23 s (28 atoms, 4×4×4 k-mesh) to 5.0 min (56 atoms, 32 k-points) on 16 vCPUs, summing to 2.7 h.", "Our DFT code, PBEsol single point (28 atoms, 3×3×3 k-mesh, spin-polarised): 21 s on 4 vCPUs (Intel Xeon).", "Our DFT code, PBEsol single point, 2 runs (28 atoms, spin-polarised): 27 s (128 k-points) and 28 s (96 k-points) on 16 vCPUs (Intel Xeon).", "Our DFT code, PBEsol relaxation (28 atoms, 45 k-points, spin-polarised, 5 steps): 16 s on 16 vCPUs (Intel Xeon).", "Our DFT code, PBEsol single point with band energies, 2 runs (28 atoms, 96 k-points, spin-polarised): 21 s (bands at 26 k-points) and 53 s (bands at 75 k-points) on 16 vCPUs.", "Our DFT code, PBEsol DFPT permittivity and Born charges with their ground state (28 atoms, 96 k-points, further k-points of its own for the field's response, spin-polarised): 4.1 min on 16 vCPUs (Intel Xeon).", "phonopy, phonon spectrum and thermal properties from given force constants (28 atoms): 11 s on 4 vCPUs (AMD EPYC).", "phonopy, phonon density of states from given force constants (28 atoms): 4 s on 4 vCPUs (AMD EPYC).", "Together these used 45 vCPU-hours."]}}